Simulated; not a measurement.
{"formula": "MgTiIrGa", "space_group": "F-43m", "property": "relaxed structure and formation energy", "method": {"name": "r²SCAN", "program": "dft", "known_error": "On alloys and other crystals with few anions or none in our tests, it missed measured formation enthalpies by 0.05 eV per atom and volumes by 1.5% on average. Its competing phases and elements may have used one too. Put on one zero, their energies agreed within 0.13 meV per atom in nine of ten, but about one magnetic run in fifty ended in another state."}, "notes": ["A learned potential took the relaxation's first steps, and DFT finished it. No distortion of lower symmetry was looked for, except any that an order of spins or orbitals brings, so the crystal may be unstable against one.", "The values with spin–orbit coupling rest on a further run, with no atom moved. All the others leave it out.", "The hull is built from a list of measured and predicted phases of these elements, in the same method. Most of those were relaxed by a learned potential and then loosely by DFT, which in a few left the potential's cell as it was.", "In our tests the cohesive energies of 22 transition metals missed by 0.4 eV per atom on average, and a compound carries its elements' errors in proportion.", "The states at the Fermi level are averaged over about 0.1 eV.", "Our list of phases has no other structure of this formula, so none was compared."], "values": {"formation_energy_eV_per_atom": -0.566, "energy_above_hull_meV_per_atom": 87, "cohesive_energy_eV_per_atom": 4.66, "band_gap_eV": 0.0, "states_at_fermi_level_per_eV_per_atom": 0.32, "unenhanced_sommerfeld_coefficient_mJ_per_K2_per_mol_of_atoms": 0.75, "density_g_per_cm3": 9.1, "volume_Å3_per_atom": 15.24, "magnetic_order": "none", "formation_energy_with_spin_orbit_eV_per_atom": -0.56, "band_gap_with_spin_orbit_eV": 0.0, "states_at_fermi_level_with_spin_orbit_per_eV_per_atom": 0.27, "dimensions_of_bonding": 3, "is_polar": false, "nearest_neighbours_Å": {"Mg–Ga": 2.71, "Mg–Ir": 2.71, "Ti–Ir": 2.71}, "neighbours": {"Mg": "4 Ir at 2.71 Å, 4 Ga at 2.71 Å and 6 Ti at 3.12 Å", "Ti": "4 Ir at 2.71 Å, 4 Ga at 2.71 Å and 6 Mg at 3.12 Å", "Ir": "4 Mg at 2.71 Å, 4 Ti at 2.71 Å and 6 Ga at 3.12 Å", "Ga": "4 Mg at 2.71 Å, 4 Ti at 2.71 Å and 6 Ir at 3.12 Å"}, "lowest_mixture_of_other_formulas": [{"formula": "TiIrGa", "space_group": "P-62m", "share_of_atoms": 0.631, "formation_energy_eV_per_atom": -0.865, "structure_is_from": "Alexandria"}, {"formula": "Mg44Ir7", "space_group": "F-43m", "share_of_atoms": 0.29, "formation_energy_eV_per_atom": -0.228, "structure_is_from": "the Materials Project"}, {"formula": "TiGa", "space_group": "P4/mmm", "share_of_atoms": 0.08, "formation_energy_eV_per_atom": -0.527, "structure_is_from": "the Materials Project"}], "energy_above_that_mixture_meV_per_atom": 87}, "structure": {"cell": {"a": 6.247}, "sites": [["Mg", "4a", 0, 0, 0], ["Ti", "4b", 0.5, 0.5, 0.5], ["Ir", "4c", 0.25, 0.25, 0.25], ["Ga", "4d", 0.75, 0.75, 0.75]], "relaxed_in": "r²SCAN", "before_relaxation": {"source": "a calculated one from the Open Quantum Materials Database", "space_group": "F-43m", "cell": {"a": 6.283}, "sites": [["Mg", "4a", 0, 0, 0], ["Ti", "4b", 0.5, 0.5, 0.5], ["Ir", "4c", 0.25, 0.25, 0.25], ["Ga", "4d", 0.75, 0.75, 0.75]]}}, "notes_on_the_results": {"notes": ["The formation energy is relative to hcp Mg, ω-Ti (lower in r²SCAN than its usual form), fcc Ir and α-Ga.", "No lower state came from starting with parallel or opposed spins."]}, "run_times": {"relaxation_and_ground_state": ["The learned potential PET-MAD, first guess at the structure, which DFT may not use (4 atoms): 14 s on 4 vCPUs (AMD EPYC).", "r²SCAN single point, 7 runs: from 6 s (4 atoms, 8×8×8 k-mesh, light settings) to 17 s (8 atoms, 256 k-points, spin-polarised, light settings) on 4 vCPUs (AMD EPYC), summing to 69 s.", "r²SCAN relaxation, 2 runs (4 atoms): 12 s (9×9×9 k-mesh, 4 steps) and 14 s (15×15×15 k-mesh, 3 steps) on 4 vCPUs (AMD EPYC).", "r²SCAN single point with band energies (4 atoms, 9×9×9 k-mesh, bands at 132 k-points): 12 s on 4 vCPUs (AMD EPYC).", "r²SCAN single point with density of states (4 atoms, 13×13×13 k-mesh): 9 s on 4 vCPUs (AMD EPYC).", "r²SCAN+SOC single point with density of states (4 atoms, 13×13×13 k-mesh): 10 s on 16 vCPUs (AMD EPYC).", "Together these used 11 vCPU-minutes."]}}